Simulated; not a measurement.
{"formula": "Rh7Sn", "space_group": "Fm-3m", "property": "optical response and colour of a metal", "method": {"name": "r²SCAN", "program": "dft", "known_error": "In our tests on 21 metals, its reflectance near 633 nm missed the measured one by 4 percentage points in the median, but by 19 to 28 in copper, TiN and AuAl₂, and in an earlier test by 38 in VN."}, "notes": ["The spectrum is that of independent particles, without local fields or spin–orbit coupling. The free electrons' damping isn't calculated, but taken as 0.1 eV. The transitions between bands are smeared by 0.1 eV, and their lifetimes, which would smooth peaks and dips, are left out.", "A reflectance is a flat surface's at normal incidence, and the colour is that of its mirror reflection in daylight. They and ε are means over polarisations. The film is free-standing and has that mean ε, and the sunlight is AM1.5G. The sphere is far smaller than the wavelength, and a value for a range is a mean over photon energy.", "The lowest plasmon is taken as the first energy at which ε₁ rises through zero with an ε₂ under 2, or under 5 if that zero is sharp. The strongest peak of energy loss can lie far higher. Over 8 eV ε₁ often grazes zero, so the plasmon can be many eV wide, and another zero could have counted. Its energy hasn't been tested against measurement."], "values": {"unscreened_plasma_energy_of_free_electrons_eV": 6.74, "lowest_plasmon_eV": 20.13, "interband_onset_eV": null, "reflectance_percent": {"450 nm": 66, "550 nm": 76, "633 nm": 79, "650 nm": 79}, "permittivity_at_633_nm": {"ε1": -27, "ε2": 25}, "interband_ε2": {"0.5 eV": 131, "0.75 eV": 63, "1 eV": 56, "1.25 eV": 49, "1.5 eV": 42, "2 eV": 23, "3 eV": 14, "5 eV": 5.0}, "plasmonic_quality_−ε1/ε2_at_633_nm": 1.1, "colour_CIELAB": {"L*": 90, "a*": -1, "b*": 7, "C*": 7}, "sunlight_absorbed_by_an_opaque_piece_percent": 23, "daylight_through_a_10_nm_film_percent": 17, "absorption_of_a_small_sphere_in_water_um2_per_um3": {"400 to 700 nm": 12, "700 to 1350 nm": 2.2}, "mean_interband_ε2_from_800_to_2500_nm": 61}, "structure": {"cell": {"a": 7.72}, "sites": [["Rh", "4a", 0, 0, 0], ["Rh", "24d", 0, 0.25, 0.25], ["Sn", "4b", 0.5, 0.5, 0.5]], "relaxed_in": "r²SCAN", "starting_structure": "a calculated one from the Alexandria database"}, "ground_state": {"method": "r²SCAN", "program": "dft", "energy_above_hull_meV_per_atom": 8, "magnetic_order": "none"}, "notes_on_the_results": {"notes": ["The DFT code found the electrons' ground state again for the spectrum, with its own PAW datasets, at the structure that an earlier build had relaxed. The spectrum's ε₁ includes, at each photon energy, the part from the empty bands above those that are summed, and from the atoms' cores where their datasets allow that.", "The mean ε₁ first rises through zero at 8.57 eV, but with an ε₂ of 2.5 that is too damped to count as a plasmon. With such a loss a zero counts only if its width is under a fifth of its energy, and this one's width is 4.72 eV. The lowest zero that is sharp, or has little loss, is the plasmon at 20.13 eV.", "Up to 8 eV, the mean ε₂ of the transitions between bands has a local peak of 6.3 at 6.1 eV. It is already over 1 at 0.3 eV, the lowest energy that is looked at, so no onset is given. A clear window, in which it stays under 1 just above the plasmon, is looked for only where the plasmon lies under 5 eV.", "The absorption of a small sphere of it in water has no strong, clear peak between 0.5 and 5 eV, but rises to 107 μm² per μm³ by 5 eV. The sphere's plasmon needs ε₁ near −3.5 and a small ε₂."]}, "run_times": {"this_property": ["r²SCAN single point with independent-particle optics (8 atoms, 8×8×8 k-mesh, 73 empty bands, k·p interpolation between the k-points): 16 s on 16 vCPUs (Intel Xeon)."]}}